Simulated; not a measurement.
{"formula": "Zr2(PO4)2(SeO4)", "space_group": "Cc", "property": "relaxed structure and formation energy", "method": {"name": "r²SCAN", "program": "dft", "known_error": "On oxides and halides in our tests, it missed measured formation enthalpies by 0.07 eV per atom and volumes by 1% on average. Its competing phases and elements may have used any of our builds. Put on one zero, their energies agreed within 0.13 meV per atom in nine of ten, but about one magnetic run in fifty ended in another state."}, "notes": ["The hull is built from a list of measured and predicted phases of these elements, in the same method. Most of those were relaxed by a learned potential and then loosely by DFT, which in a few left the potential's cell as it was.", "In our tests the cohesive energies of 22 transition metals missed by 0.4 eV per atom on average, and a compound carries its elements' errors in proportion.", "A label such as Zr1 counts that element's sites, in the structure's order.", "Our list of phases has no other structure of this formula, so none was compared.", "The gap in r²SCAN is typically 20 to 30% too narrow, by our tests."], "structure": {"cell": {"a": 15.538, "b": 9.019, "c": 9.275, "beta": 124.07}, "sites": [["Zr", "4a", 0, 0.2306, 0], ["Zr", "4a", 0.2155, 0.2543, 0.6441], ["P", "4a", 0.1124, 0.0274, 0.8272], ["P", "4a", 0.2472, 0.3933, 0.3257], ["Se", "4a", 0.4588, 0.0964, 0.8075], ["O", "4a", 0.0332, 0.068, 0.1702], ["O", "4a", 0.0485, 0.1234, 0.8715], ["O", "4a", 0.0617, 0.3231, 0.4692], ["O", "4a", 0.1473, 0.3209, 0.1747], ["O", "4a", 0.1702, 0.1279, 0.7764], ["O", "4a", 0.1859, 0.072, 0.4809], ["O", "4a", 0.2422, 0.4389, 0.7904], ["O", "4a", 0.2549, 0.368, 0.4967], ["O", "4a", 0.3447, 0.3296, 0.3446], ["O", "4a", 0.3646, 0.1668, 0.8156], ["O", "4a", 0.463, 0.0821, 0.3317], ["O", "4a", 0.4433, 0.127, 0.6218]], "relaxed_in": "r²SCAN", "before_relaxation": {"source": "a guess, made by putting other elements into another crystal's structure, and relaxing or resizing it with learned potentials", "space_group": "Cc", "cell": {"a": 15.631, "b": 9.019, "c": 9.309, "beta": 123.76}, "sites": [["Zr", "4a", 0, 0.2298, 0], ["Zr", "4a", 0.2112, 0.2553, 0.6425], ["P", "4a", 0.1098, 0.03, 0.8254], ["P", "4a", 0.2441, 0.3893, 0.3211], ["Se", "4a", 0.4598, 0.1, 0.8154], ["O", "4a", 0.0348, 0.0636, 0.1651], ["O", "4a", 0.0418, 0.127, 0.8596], ["O", "4a", 0.0567, 0.3216, 0.487], ["O", "4a", 0.1493, 0.3144, 0.1656], ["O", "4a", 0.1734, 0.129, 0.7858], ["O", "4a", 0.1769, 0.0718, 0.4794], ["O", "4a", 0.241, 0.4431, 0.785], ["O", "4a", 0.2416, 0.3667, 0.4828], ["O", "4a", 0.3452, 0.3251, 0.356], ["O", "4a", 0.3608, 0.1765, 0.8011], ["O", "4a", 0.4583, 0.078, 0.339], ["O", "4a", 0.4597, 0.1253, 0.6426]]}}, "values": {"formation_energy_eV_per_atom": -2.501, "energy_above_hull_meV_per_atom": 0, "cohesive_energy_eV_per_atom": 5.72, "band_gap_eV": 4.16, "gap_is_direct": true, "least_direct_gap_eV": 4.16, "density_g_per_cm3": 3.18, "volume_Å3_per_atom": 15.83, "magnetic_order": "none", "dimensions_of_bonding": 3, "is_polar": true, "nearest_neighbours_Å": {"P–O": 1.52, "Se–O": 1.62, "Zr–O": 1.98}, "neighbours": {"Zr1 and Zr2": "6 O at 1.98 to 2.20 Å [ZrO₆ octahedron, uneven bonds, angles 82 to 98°]", "P1 and P2": "4 O at 1.52 to 1.54 Å", "Se": "4 O (2 at 1.62 and 2 at 1.63 Å) [SeO₄ tetrahedron, angles 103 to 113°]", "O1, O2, O4, O5, O6, O7, O8 and O9": "1 P at 1.52 to 1.54 Å and 1 Zr at 1.98 to 2.10 Å (P–O–Zr 150 to 169°)", "O3, O10, O11 and O12": "1 Se at 1.62 to 1.63 Å and 1 Zr at 2.09 to 2.20 Å (Se–O–Zr 138 to 162°)"}, "lowest_mixture_of_other_formulas": [{"formula": "Zr2O(PO4)2", "space_group": "Cmce", "share_of_atoms": 0.382, "formation_energy_eV_per_atom": -3.089, "structure_is_from": "the Materials Project"}, {"formula": "ZrP2O7", "space_group": "P2_1/c", "share_of_atoms": 0.294, "formation_energy_eV_per_atom": -2.859, "structure_is_by_analogy": true}, {"formula": "Zr(SeO3)2", "space_group": "P2_1/c", "share_of_atoms": 0.265, "formation_energy_eV_per_atom": -1.786, "structure_is_by_analogy": true}, {"formula": "O2", "space_group": "C2/m", "share_of_atoms": 0.059, "formation_energy_eV_per_atom": -0.028, "structure_is_from": "the Materials Project"}], "energy_above_that_mixture_meV_per_atom": -4}, "notes_on_the_results": {"notes": ["DFT reaches this structure both by itself and after a learned potential has taken the relaxation's first steps. No distortion of lower symmetry was looked for, except any that an order of spins or orbitals brings, so the crystal may be unstable against one.", "Through its 6 O, each Zr shares corners with 4 P and 2 Se. Through its 4 O, each P shares corners with 4 Zr. Through its 4 O, Se shares corners with 4 Zr.", "The formation energy is relative to ω-Zr (lower in r²SCAN than its usual form), black P (measured enthalpies usually start from red P or else from white P, which lies higher), trigonal Se and O₂ molecules.", "The relaxed crystal is itself among the listed phases, one built by analogy with a form of Zr₂P₂SO₁₂.", "No moments survive from a start with parallel spins.", "The band gap is direct, at the zone-boundary point k = (1, 0, 0). Here k is in the reciprocal axes of the conventional cell."]}, "run_times": {"relaxation_and_ground_state": ["The learned potential PET-MAD, first guess at the structure, which DFT may not use (34 atoms): 35 s on 4 vCPUs (AMD EPYC).", "r²SCAN single point, 3 runs (34 atoms): from 15 s (16 k-points, spin-polarised) to 33 s (72 k-points) on 16 vCPUs (AMD EPYC), summing to 66 s.", "r²SCAN relaxation, 2 runs (34 atoms, 16 k-points, 6 steps): 17 to 22 s each on 16 vCPUs (AMD EPYC).", "r²SCAN single point with band energies, 2 runs (34 atoms, 16 k-points): 27 s (bands at 35 k-points) and 44 s (bands at 73 k-points) on 16 vCPUs (AMD EPYC).", "Together these used 49 vCPU-minutes."]}}